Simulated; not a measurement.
{"formula": "NbO2", "space_group": "I4_1/a", "property": "sound speeds, the Debye temperature, and rough estimates of the thermal conductivity", "method": {"name": "Christoffel's equation for sound, starting from the crystal as relaxed in AM05", "program": "VASP 6.6.1", "in_general": "The elastic constants, from strained cells in the ground state's own method, give the speeds and the Debye temperature. Cahill's model gives the conductivity of a glass, and Slack's formula a rough one for the crystal, with no scattering calculated and the anharmonicity guessed from Poisson's ratio. In our test on 51 measured crystals, with r²SCAN's elastic constants, Slack's was typically off by a factor of 2.6, either way. The ground state's own program gives the stresses. Our own scripts fit the elastic constants to them, and apply the published formulas."}, "values": {"longitudinal_sound_speed_of_a_polycrystal_in_km/s": null, "shear_sound_speed_of_a_polycrystal_in_km/s": null, "Debye_mean_of_the_sound_speeds_in_km/s": null, "highest_sound_speed_in_any_direction_in_km/s": null, "lowest_sound_speed_in_any_direction_in_km/s": null, "acoustic_impedance_of_a_polycrystal_in_MRayl": null, "Debye_temperature_from_the_elastic_constants_in_K": null, "least_lattice_thermal_conductivity_at_300_K_by_Cahill's_model_in_W/(m_K)": null, "lattice_thermal_conductivity_at_300_K_by_Slack's_formula_in_W/(m_K)": null}, "structure": {"origin_choice": 2, "cell": {"a": 13.651, "c": 5.987}, "sites": [["Nb", "16f", 0.1128, 0.123, 0.4743], ["Nb", "16f", 0.1248, 0.3831, 0.2206], ["O", "16f", 0.0135, 0.3732, -0.0167], ["O", "16f", 0.0275, 0.3767, 0.5065], ["O", "16f", 0.1247, 0.0233, 0.7489], ["O", "16f", 0.1257, 0.0129, 0.2563]], "relaxed_in": "AM05", "starting_structure": "a measured one from the Crystallography Open Database"}, "notes_on_the_results": {"notes": ["Sound, from the elastic constants by VASP's AM05: not settled, since a strained cell's calculation failed."]}, "run_times": {"this_calculation": ["The learned potential PET-OMat, finite-difference Hessian to precondition DFT's relaxation (48 atoms): 26 s on 4 vCPUs (AMD EPYC).", "VASP, AM05 relaxation in a fixed cell for the elastic constants, unfinished (48 atoms, 8×8×8 k-mesh): 10 h on 32 vCPUs (AMD EPYC).", "Together these used 320 vCPU-hours."]}}